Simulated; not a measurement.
{"material": "amorphous Y₀.₅Zr₀.₅O₁.₂₇N₀.₃₂ on 4H-SiC", "family": "amorphous insulators on GaN and silicon carbide", "design": {"channel": "4H-SiC", "host": "Y", "guest": "Zr", "share": 0.5, "nitrogen": 0.2}, "what": "one periodic stack of amorphous Y₀.₅Zr₀.₅O₁.₂₇N₀.₃₂ and 4H-SiC(0001), with two interfaces", "formula": "Y18Zr18C120H24N14O54Si120", "method": "Quenched from the melt with the learned potential PET-MAD, and partly relaxed in r²SCAN with the channel's inner planes held. The barriers use this stack's line-up, HSE06 edges for the channel, and dielectric-dependent PBE0 edges for the vibrating glass. The channel is two mirrored halves, whose backs are capped with hydrogen and face each other across a gap.", "check_against_measurements": {"summary": "Barriers for holes were compared with 18 photoemission values from three groups, mostly of simple oxides on GaN. A change of insulator within one group's values was 0.63 eV off, against 1.03 eV for predicting no change, but among the metal oxides alone it was hardly better than predicting no change. Barriers for electrons failed the same check (1.6 eV off, no better than no change), and oxynitrides, the interface's own dipole and the other properties are unchecked.", "properties": {"barrier for holes": {"bar": "missed, with an error in a change of 0.63 eV, where 0.5 was allowed and predicting no change gives 1.03", "least_change_taken_as_resolved": "0.65 eV"}}, "failed": {"barrier for electrons": "an error in a change of 1.63 eV, against a bar of 0.50 and 1.60 for predicting no change"}}, "known_limit": "Against 12 measured cases on GaN and SiC, ten of this method's conduction edges were within about 0.8 eV, as often high as low. MgO's was about 3 eV too low, and that of an oxide of Al and Ti 1.5 eV too high. So a change in the barrier for electrons between insulators was no better than predicting none.", "caveats": ["By our own rule, a cell is partly crystallised if its cations' strongest Bragg peak is over half a perfect crystal's. Glassy ones have 0.15 to 0.4 of it, and some lie between.", "The hybrid's gaps of these glasses can miss those of real films by about 2 eV either way. Silica's is 9.9 eV against a measured 8.9 (Afanas'ev and Stesmans, 2000), and MgO's barriers on GaN are 2.3 eV for holes and 0.1 for electrons, against a measured 1.2 and 2.8 (Supardan and colleagues, 2019)."], "quench_ps": 13.8, "partly_crystallised": false, "strongest_bragg_peak_of_the_cations": 0.33, "barriers_ev": {"electrons": 0.424, "holes": 0.939}, "r2scan_gap_at_one_k_point_ev": 0.888, "largest_force_left_ev_angstrom": 0.066, "structure_from_learned_potential": {"lattice_angstrom": [[9.228, 5.328, 0.0], [-9.228, 5.328, 0.0], [0.0, 0.0, 44.63]], "sites_fractional": [["Si", 0.9982, 0.5012, 0.6159], ["Si", 0.167, 0.8349, 0.615], ["Si", 0.999, 0.0044, 0.6171], ["Si", 0.1669, 0.3347, 0.6146], ["Si", 0.3409, 0.6674, 0.6179], ["Si", 0.3309, 0.168, 0.6132], ["Si", 0.493, 0.4938, 0.612], ["Si", 0.6661, 0.8464, 0.6135], ["Si", 0.496, 0.004, 0.6116], ["Si", 0.6653, 0.3369, 0.6135], ["Si", 0.8267, 0.6677, 0.615], ["Si", 0.8287, 0.1707, 0.6145], ["C", 0.1686, 0.6676, 0.6024], ["C", 0.3283, 0.0009, 0.5993], ["C", 0.1638, 0.167, 0.6005], ["C", 0.3304, 0.4993, 0.5997], ["C", 0.498, 0.8371, 0.5996], ["C", 0.498, 0.3314, 0.5988], ["C", 0.6611, 0.6704, 0.6012], ["C", 0.836, 0.0067, 0.6006], ["C", 0.6653, 0.1701, 0.5993], ["C", 0.8334, 0.5041, 0.6005], ["C", 0.9978, 0.8354, 0.6022], ["C", 0.9987, 0.3349, 0.6013], ["Si", 0.1672, 0.6666, 0.5589], ["Si", 0.3319, 0.9997, 0.5572], ["Si", 0.1657, 0.1664, 0.5579], ["Si", 0.3323, 0.5, 0.5577], ["Si", 0.4992, 0.8332, 0.5576], ["Si", 0.4995, 0.3326, 0.557], ["Si", 0.6656, 0.6675, 0.558], ["Si", 0.8344, 0.0014, 0.5579], ["Si", 0.6669, 0.1674, 0.5572], ["Si", 0.8339, 0.5011, 0.558], ["Si", 0.9997, 0.8337, 0.5586], ["Si", 0.9999, 0.3337, 0.5582], ["C", 0.1667, 0.5, 0.5436], ["C", 0.3333, 0.8333, 0.5436], ["C", 0.1667, 1.0, 0.5436], ["C", 0.3333, 0.3333, 0.5436], ["C", 0.5, 0.6667, 0.5436], ["C", 0.5, 0.1667, 0.5436], ["C", 0.6667, 0.5, 0.5436], ["C", 0.8333, 0.8333, 0.5436], ["C", 0.6667, 1.0, 0.5436], ["C", 0.8333, 0.3333, 0.5436], ["C", 0.0, 0.6667, 0.5436], ["C", 0.0, 0.1667, 0.5436], ["Si", 0.1667, 0.5, 0.5012], ["Si", 0.3333, 0.8333, 0.5012], ["Si", 0.1667, 1.0, 0.5012], ["Si", 0.3333, 0.3333, 0.5012], ["Si", 0.5, 0.6667, 0.5012], ["Si", 0.5, 0.1667, 0.5012], ["Si", 0.6667, 0.5, 0.5012], ["Si", 0.8333, 0.8333, 0.5012], ["Si", 0.6667, 1.0, 0.5012], ["Si", 0.8333, 0.3333, 0.5012], ["Si", 0.0, 0.6667, 0.5012], ["Si", 0.0, 0.1667, 0.5012], ["C", 0.1667, 0.6667, 0.4871], ["C", 0.3333, 0.0, 0.4871], ["C", 0.1667, 0.1667, 0.4871], ["C", 0.3333, 0.5, 0.4871], ["C", 0.5, 0.8333, 0.4871], ["C", 0.5, 0.3333, 0.4871], ["C", 0.6667, 0.6667, 0.4871], ["C", 0.8333, 0.0, 0.4871], ["C", 0.6667, 0.1667, 0.4871], ["C", 0.8333, 0.5, 0.4871], ["C", 0.0, 0.8333, 0.4871], ["C", 0.0, 0.3333, 0.4871], ["Si", 0.1667, 0.6667, 0.4448], ["Si", 0.3333, 0.0, 0.4448], ["Si", 0.1667, 0.1667, 0.4448], ["Si", 0.3333, 0.5, 0.4448], ["Si", 0.5, 0.8333, 0.4448], ["Si", 0.5, 0.3333, 0.4448], ["Si", 0.6667, 0.6667, 0.4448], ["Si", 0.8333, 0.0, 0.4448], ["Si", 0.6667, 0.1667, 0.4448], ["Si", 0.8333, 0.5, 0.4448], ["Si", 0.0, 0.8333, 0.4448], ["Si", 0.0, 0.3333, 0.4448], ["C", 1.0, 0.5, 0.4308], ["C", 0.1667, 0.8333, 0.4308], ["C", 0.0, 0.0, 0.4308], ["C", 0.1667, 0.3333, 0.4308], ["C", 0.3333, 0.6667, 0.4308], ["C", 0.3333, 0.1667, 0.4308], ["C", 0.5, 0.5, 0.4308], ["C", 0.6667, 0.8333, 0.4308], ["C", 0.5, 1.0, 0.4308], ["C", 0.6667, 0.3333, 0.4308], ["C", 0.8333, 0.6667, 0.4308], ["C", 0.8333, 0.1667, 0.4308], ["Si", 1.0, 0.5, 0.3884], ["Si", 0.1667, 0.8333, 0.3884], ["Si", 0.0, 0.0, 0.3884], ["Si", 0.1667, 0.3333, 0.3884], ["Si", 0.3333, 0.6667, 0.3884], ["Si", 0.3333, 0.1667, 0.3884], ["Si", 0.5, 0.5, 0.3884], ["Si", 0.6667, 0.8333, 0.3884], ["Si", 0.5, 1.0, 0.3884], ["Si", 0.6667, 0.3333, 0.3884], ["Si", 0.8333, 0.6667, 0.3884], ["Si", 0.8333, 0.1667, 0.3884], ["C", 0.1667, 0.6667, 0.3742], ["C", 0.3333, 0.0, 0.3742], ["C", 0.1667, 0.1667, 0.3742], ["C", 0.3333, 0.5, 0.3742], ["C", 0.5, 0.8333, 0.3742], ["C", 0.5, 0.3333, 0.3742], ["C", 0.6667, 0.6667, 0.3742], ["C", 0.8333, 0.0, 0.3742], ["C", 0.6667, 0.1667, 0.3742], ["C", 0.8333, 0.5, 0.3742], ["C", 0.0, 0.8333, 0.3742], ["C", 0.0, 0.3333, 0.3742], ["H", 0.1667, 0.6667, 0.3503], ["H", 0.3333, 0.0, 0.3503], ["H", 0.1667, 0.1667, 0.3503], ["H", 0.3333, 0.5, 0.3503], ["H", 0.5, 0.8333, 0.3503], ["H", 0.5, 0.3333, 0.3503], ["H", 0.6667, 0.6667, 0.3503], ["H", 0.8333, 0.0, 0.3503], ["H", 0.6667, 0.1667, 0.3503], ["H", 0.8333, 0.5, 0.3503], ["H", 0.0, 0.8333, 0.3503], ["H", 0.0, 0.3333, 0.3503], ["Si", 0.0014, 0.5031, 0.001], ["Si", 0.168, 0.8374, 0.0009], ["Si", 0.0053, 0.0074, 0.9978], ["Si", 0.1698, 0.3411, 0.0005], ["Si", 0.3386, 0.6746, 0.999], ["Si", 0.3348, 0.171, 0.9992], ["Si", 0.5022, 0.5041, 0.9988], ["Si", 0.6684, 0.8369, 0.9998], ["Si", 0.4977, 0.002, 0.0002], ["Si", 0.6723, 0.3361, 0.9977], ["Si", 0.8396, 0.673, 0.9989], ["Si", 0.8343, 0.1682, 0.0012], ["C", 0.1688, 0.6699, 0.0142], ["C", 0.3326, 0.0041, 0.0147], ["C", 0.1697, 0.1732, 0.0138], ["C", 0.3366, 0.5058, 0.014], ["C", 0.5034, 0.8377, 0.0147], ["C", 0.5041, 0.3362, 0.0127], ["C", 0.6708, 0.6703, 0.0132], ["C", 0.8363, 0.0021, 0.0138], ["C", 0.6671, 0.1697, 0.0139], ["C", 0.8347, 0.5039, 0.0138], ["C", 0.0017, 0.8385, 0.0138], ["C", 0.0017, 0.3369, 0.0146], ["Si", 0.1673, 0.6673, 0.0563], ["Si", 0.3331, 0.0009, 0.0565], ["Si", 0.1673, 0.1676, 0.056], ["Si", 0.3341, 0.5011, 0.0561], ["Si", 0.5007, 0.834, 0.0564], ["Si", 0.5009, 0.3336, 0.0555], ["Si", 0.6675, 0.6673, 0.0558], ["Si", 0.8338, 0.0003, 0.0561], ["Si", 0.6669, 0.1673, 0.0562], ["Si", 0.8331, 0.5007, 0.0561], ["Si", 0.9999, 0.8342, 0.0561], ["Si", 0.9999, 0.3333, 0.0567], ["C", 0.1667, 0.5, 0.0704], ["C", 0.3333, 0.8333, 0.0704], ["C", 0.1667, 1.0, 0.0704], ["C", 0.3333, 0.3333, 0.0704], ["C", 0.5, 0.6667, 0.0704], ["C", 0.5, 0.1667, 0.0704], ["C", 0.6667, 0.5, 0.0704], ["C", 0.8333, 0.8333, 0.0704], ["C", 0.6667, 1.0, 0.0704], ["C", 0.8333, 0.3333, 0.0704], ["C", 0.0, 0.6667, 0.0704], ["C", 0.0, 0.1667, 0.0704], ["Si", 0.1667, 0.5, 0.1128], ["Si", 0.3333, 0.8333, 0.1128], ["Si", 0.1667, 1.0, 0.1128], ["Si", 0.3333, 0.3333, 0.1128], ["Si", 0.5, 0.6667, 0.1128], ["Si", 0.5, 0.1667, 0.1128], ["Si", 0.6667, 0.5, 0.1128], ["Si", 0.8333, 0.8333, 0.1128], ["Si", 0.6667, 1.0, 0.1128], ["Si", 0.8333, 0.3333, 0.1128], ["Si", 0.0, 0.6667, 0.1128], ["Si", 0.0, 0.1667, 0.1128], ["C", 0.1667, 0.6667, 0.127], ["C", 0.3333, 0.0, 0.127], ["C", 0.1667, 0.1667, 0.127], ["C", 0.3333, 0.5, 0.127], ["C", 0.5, 0.8333, 0.127], ["C", 0.5, 0.3333, 0.127], ["C", 0.6667, 0.6667, 0.127], ["C", 0.8333, 0.0, 0.127], ["C", 0.6667, 0.1667, 0.127], ["C", 0.8333, 0.5, 0.127], ["C", 0.0, 0.8333, 0.127], ["C", 0.0, 0.3333, 0.127], ["Si", 0.1667, 0.6667, 0.1693], ["Si", 0.3333, 0.0, 0.1693], ["Si", 0.1667, 0.1667, 0.1693], ["Si", 0.3333, 0.5, 0.1693], ["Si", 0.5, 0.8333, 0.1693], ["Si", 0.5, 0.3333, 0.1693], ["Si", 0.6667, 0.6667, 0.1693], ["Si", 0.8333, 0.0, 0.1693], ["Si", 0.6667, 0.1667, 0.1693], ["Si", 0.8333, 0.5, 0.1693], ["Si", 0.0, 0.8333, 0.1693], ["Si", 0.0, 0.3333, 0.1693], ["C", 1.0, 0.5, 0.1832], ["C", 0.1667, 0.8333, 0.1832], ["C", 0.0, 0.0, 0.1832], ["C", 0.1667, 0.3333, 0.1832], ["C", 0.3333, 0.6667, 0.1832], ["C", 0.3333, 0.1667, 0.1832], ["C", 0.5, 0.5, 0.1832], ["C", 0.6667, 0.8333, 0.1832], ["C", 0.5, 1.0, 0.1832], ["C", 0.6667, 0.3333, 0.1832], ["C", 0.8333, 0.6667, 0.1832], ["C", 0.8333, 0.1667, 0.1832], ["Si", 1.0, 0.5, 0.2257], ["Si", 0.1667, 0.8333, 0.2257], ["Si", 0.0, 0.0, 0.2257], ["Si", 0.1667, 0.3333, 0.2257], ["Si", 0.3333, 0.6667, 0.2257], ["Si", 0.3333, 0.1667, 0.2257], ["Si", 0.5, 0.5, 0.2257], ["Si", 0.6667, 0.8333, 0.2257], ["Si", 0.5, 1.0, 0.2257], ["Si", 0.6667, 0.3333, 0.2257], ["Si", 0.8333, 0.6667, 0.2257], ["Si", 0.8333, 0.1667, 0.2257], ["C", 0.1667, 0.6667, 0.2398], ["C", 0.3333, 0.0, 0.2398], ["C", 0.1667, 0.1667, 0.2398], ["C", 0.3333, 0.5, 0.2398], ["C", 0.5, 0.8333, 0.2398], ["C", 0.5, 0.3333, 0.2398], ["C", 0.6667, 0.6667, 0.2398], ["C", 0.8333, 0.0, 0.2398], ["C", 0.6667, 0.1667, 0.2398], ["C", 0.8333, 0.5, 0.2398], ["C", 0.0, 0.8333, 0.2398], ["C", 0.0, 0.3333, 0.2398], ["H", 0.1667, 0.6667, 0.2638], ["H", 0.3333, 0.0, 0.2638], ["H", 0.1667, 0.1667, 0.2638], ["H", 0.3333, 0.5, 0.2638], ["H", 0.5, 0.8333, 0.2638], ["H", 0.5, 0.3333, 0.2638], ["H", 0.6667, 0.6667, 0.2638], ["H", 0.8333, 0.0, 0.2638], ["H", 0.6667, 0.1667, 0.2638], ["H", 0.8333, 0.5, 0.2638], ["H", 0.0, 0.8333, 0.2638], ["H", 0.0, 0.3333, 0.2638], ["O", 0.5252, 0.6813, 0.7592], ["Y", 0.9679, 0.4763, 0.8658], ["Y", 0.4645, 0.6805, 0.8034], ["O", 0.6929, 0.3434, 0.9609], ["Zr", 0.2573, 0.5353, 0.9296], ["O", 0.6724, 0.8772, 0.6503], ["O", 0.9096, 0.3323, 0.7118], ["O", 0.3726, 0.8232, 0.7942], ["N", 0.4686, 0.5127, 0.7099], ["Zr", 0.3182, 0.9999, 0.933], ["N", 0.2819, 0.4512, 0.7884], ["O", 0.9988, 0.499, 0.9643], ["O", 0.6687, 0.3461, 0.6497], ["O", 0.6978, 0.4325, 0.7236], ["Zr", 0.1246, 0.7717, 0.8187], ["Zr", 0.163, 0.1953, 0.9332], ["O", 0.6823, 0.6841, 0.8989], ["Y", 0.5938, 0.6688, 0.6728], ["O", 0.8868, 0.6194, 0.9002], ["O", 0.1767, 0.8459, 0.6529], ["O", 0.1715, 0.3246, 0.6518], ["Y", 0.0522, 0.986, 0.7788], ["O", 0.0637, 0.5012, 0.9119], ["Y", 0.3206, 0.8591, 0.7477], ["O", 0.8152, 0.6311, 0.7717], ["O", 0.8132, 0.172, 0.6519], ["O", 0.6697, 0.8408, 0.963], ["O", 0.4069, 0.6911, 0.9005], ["O", 0.3778, 0.2003, 0.7075], ["Y", 0.8035, 0.0898, 0.8687], ["O", 0.1808, 0.6467, 0.8445], ["Zr", 0.4925, 0.0431, 0.8102], ["O", 0.998, 0.0097, 0.6546], ["O", 0.3061, 0.1259, 0.7714], ["O", 0.1829, 0.3179, 0.7131], ["O", 0.9944, 0.1861, 0.9113], ["Y", 0.3588, 0.8349, 0.871], ["N", 0.8936, 0.5966, 0.8356], ["O", 0.3036, 0.3945, 0.9106], ["N", 0.5352, 0.4098, 0.7728], ["O", 0.7235, 0.0106, 0.9163], ["Y", 0.9693, 0.8153, 0.6842], ["Y", 0.9874, 0.2034, 0.684], ["N", 0.4671, 0.0103, 0.9041], ["Y", 0.8419, 0.9018, 0.9263], ["O", 0.4845, 0.4681, 0.6486], ["Y", 0.6625, 0.505, 0.933], ["Zr", 0.5218, 0.8745, 0.9353], ["O", 0.9092, 0.9366, 0.8746], ["O", 0.787, 0.0426, 0.7097], ["O", 0.6221, 0.1791, 0.7], ["Zr", 0.5134, 0.2462, 0.7442], ["Zr", 0.0301, 0.6647, 0.9333], ["O", 0.4906, 0.0179, 0.6481], ["Y", 0.9721, 0.5664, 0.7475], ["Y", 0.4657, 0.5, 0.8754], ["N", 0.3487, 0.6868, 0.9613], ["Zr", 0.348, 0.0286, 0.6813], ["N", 0.2133, 0.6247, 0.7329], ["Y", 0.5502, 0.2032, 0.8732], ["Y", 0.0357, 0.3018, 0.7994], ["O", 0.1266, 0.1578, 0.8101], ["Zr", 0.7968, 0.4011, 0.6855], ["Zr", 0.3403, 0.3411, 0.6826], ["O", 0.111, 0.7917, 0.773], ["O", 0.1621, 0.8349, 0.9641], ["O", 0.8975, 0.3623, 0.7721], ["N", 0.3659, 0.6633, 0.6551], ["O", 0.2287, 0.0924, 0.9038], ["O", 0.1885, 0.8061, 0.9077], ["N", 0.2946, 0.9702, 0.8377], ["N", 0.0144, 0.0219, 0.9601], ["Zr", 0.3092, 0.5052, 0.7408], ["O", 0.5069, 0.5062, 0.9628], ["O", 0.1684, 0.3545, 0.9636], ["Zr", 0.8212, 0.7194, 0.8621], ["O", 0.9919, 0.4931, 0.6529], ["O", 0.5598, 0.3839, 0.8939], ["O", 0.3486, 0.3002, 0.8466], ["O", 0.7703, 0.7496, 0.7099], ["Zr", 0.7057, 0.497, 0.8088], ["Zr", 0.6524, 0.5979, 0.7415], ["N", 0.4829, 0.0006, 0.9628], ["O", 0.0054, 0.8778, 0.8235], ["O", 0.3291, 0.1676, 0.6505], ["O", 0.4252, 0.8973, 0.7011], ["N", 0.6301, 0.6145, 0.8333], ["O", 0.7757, 0.2761, 0.889], ["O", 0.8071, 0.6684, 0.6516], ["O", 0.3255, 0.1679, 0.9622], ["O", 0.5851, 0.2736, 0.823], ["Y", 0.8607, 0.2687, 0.9334], ["O", 0.9583, 0.2858, 0.8436], ["Zr", 0.6275, 0.0083, 0.6807], ["Zr", 0.3499, 0.3017, 0.801], ["Zr", 0.7883, 0.1726, 0.7463], ["N", 0.5877, 0.9917, 0.8424], ["O", 0.8545, 0.6763, 0.9613], ["O", 0.9568, 0.6121, 0.7005], ["Y", 0.1552, 0.0679, 0.8552], ["Y", 0.1934, 0.6626, 0.6818], ["N", 0.5772, 0.1058, 0.7629], ["O", 0.184, 0.9085, 0.71], ["O", 0.9117, 0.1065, 0.7691]]}, "structure_after_r2scan": {"lattice_angstrom": [[9.228, 5.328, 0.0], [-9.228, 5.328, 0.0], [0.0, 0.0, 44.63]], "sites_fractional": [["Si", 0.9995, 0.498, 0.6151], ["Si", 0.1667, 0.8304, 0.6145], ["Si", 0.0003, 0.0001, 0.6165], ["Si", 0.1693, 0.3324, 0.6144], ["Si", 0.3437, 0.6656, 0.6173], ["Si", 0.3315, 0.1644, 0.6129], ["Si", 0.4942, 0.4913, 0.612], ["Si", 0.6671, 0.8432, 0.6134], ["Si", 0.4978, 0.0018, 0.6118], ["Si", 0.6669, 0.3342, 0.6142], ["Si", 0.8277, 0.6648, 0.6147], ["Si", 0.8303, 0.168, 0.6143], ["C", 0.1694, 0.6647, 0.602], ["C", 0.3295, 0.9977, 0.5994], ["C", 0.1651, 0.1645, 0.6003], ["C", 0.332, 0.4973, 0.5995], ["C", 0.4998, 0.8359, 0.5995], ["C", 0.4996, 0.329, 0.599], ["C", 0.662, 0.6678, 0.601], ["C", 0.8369, 0.0038, 0.6005], ["C", 0.6664, 0.168, 0.5995], ["C", 0.8338, 0.5012, 0.6004], ["C", 0.9987, 0.8322, 0.6017], ["C", 0.0003, 0.3322, 0.601], ["Si", 0.1675, 0.6661, 0.5587], ["Si", 0.3322, 0.9992, 0.5573], ["Si", 0.1659, 0.166, 0.5579], ["Si", 0.3325, 0.4996, 0.5577], ["Si", 0.4995, 0.8332, 0.5576], ["Si", 0.4998, 0.3321, 0.5572], ["Si", 0.6655, 0.6671, 0.5579], ["Si", 0.8344, 0.0011, 0.558], ["Si", 0.667, 0.1671, 0.5574], ["Si", 0.8338, 0.5004, 0.558], ["Si", 0.9999, 0.8332, 0.5584], ["Si", 0.0002, 0.333, 0.5581], ["C", 0.1667, 0.5, 0.5436], ["C", 0.3333, 0.8333, 0.5436], ["C", 0.1667, 1.0, 0.5436], ["C", 0.3333, 0.3333, 0.5436], ["C", 0.5, 0.6667, 0.5436], ["C", 0.5, 0.1667, 0.5436], ["C", 0.6667, 0.5, 0.5436], ["C", 0.8333, 0.8333, 0.5436], ["C", 0.6667, 1.0, 0.5436], ["C", 0.8333, 0.3333, 0.5436], ["C", 0.0, 0.6667, 0.5436], ["C", 0.0, 0.1667, 0.5436], ["Si", 0.1667, 0.5, 0.5012], ["Si", 0.3333, 0.8333, 0.5012], ["Si", 0.1667, 1.0, 0.5012], ["Si", 0.3333, 0.3333, 0.5012], ["Si", 0.5, 0.6667, 0.5012], ["Si", 0.5, 0.1667, 0.5012], ["Si", 0.6667, 0.5, 0.5012], ["Si", 0.8333, 0.8333, 0.5012], ["Si", 0.6667, 1.0, 0.5012], ["Si", 0.8333, 0.3333, 0.5012], ["Si", 0.0, 0.6667, 0.5012], ["Si", 0.0, 0.1667, 0.5012], ["C", 0.1667, 0.6667, 0.4871], ["C", 0.3333, 0.0, 0.4871], ["C", 0.1667, 0.1667, 0.4871], ["C", 0.3333, 0.5, 0.4871], ["C", 0.5, 0.8333, 0.4871], ["C", 0.5, 0.3333, 0.4871], ["C", 0.6667, 0.6667, 0.4871], ["C", 0.8333, 0.0, 0.4871], ["C", 0.6667, 0.1667, 0.4871], ["C", 0.8333, 0.5, 0.4871], ["C", 0.0, 0.8333, 0.4871], ["C", 0.0, 0.3333, 0.4871], ["Si", 0.1667, 0.6667, 0.4448], ["Si", 0.3333, 0.0, 0.4448], ["Si", 0.1667, 0.1667, 0.4448], ["Si", 0.3333, 0.5, 0.4448], ["Si", 0.5, 0.8333, 0.4448], ["Si", 0.5, 0.3333, 0.4448], ["Si", 0.6667, 0.6667, 0.4448], ["Si", 0.8333, 0.0, 0.4448], ["Si", 0.6667, 0.1667, 0.4448], ["Si", 0.8333, 0.5, 0.4448], ["Si", 0.0, 0.8333, 0.4448], ["Si", 0.0, 0.3333, 0.4448], ["C", 1.0, 0.5, 0.4308], ["C", 0.1667, 0.8333, 0.4308], ["C", 0.0, 0.0, 0.4308], ["C", 0.1667, 0.3333, 0.4308], ["C", 0.3333, 0.6667, 0.4308], ["C", 0.3333, 0.1667, 0.4308], ["C", 0.5, 0.5, 0.4308], ["C", 0.6667, 0.8333, 0.4308], ["C", 0.5, 1.0, 0.4308], ["C", 0.6667, 0.3333, 0.4308], ["C", 0.8333, 0.6667, 0.4308], ["C", 0.8333, 0.1667, 0.4308], ["Si", 1.0, 0.5, 0.3884], ["Si", 0.1667, 0.8333, 0.3884], ["Si", 0.0, 0.0, 0.3884], ["Si", 0.1667, 0.3333, 0.3884], ["Si", 0.3333, 0.6667, 0.3884], ["Si", 0.3333, 0.1667, 0.3884], ["Si", 0.5, 0.5, 0.3884], ["Si", 0.6667, 0.8333, 0.3884], ["Si", 0.5, 1.0, 0.3884], ["Si", 0.6667, 0.3333, 0.3884], ["Si", 0.8333, 0.6667, 0.3884], ["Si", 0.8333, 0.1667, 0.3884], ["C", 0.1667, 0.6667, 0.3742], ["C", 0.3333, 0.0, 0.3742], ["C", 0.1667, 0.1667, 0.3742], ["C", 0.3333, 0.5, 0.3742], ["C", 0.5, 0.8333, 0.3742], ["C", 0.5, 0.3333, 0.3742], ["C", 0.6667, 0.6667, 0.3742], ["C", 0.8333, 0.0, 0.3742], ["C", 0.6667, 0.1667, 0.3742], ["C", 0.8333, 0.5, 0.3742], ["C", 0.0, 0.8333, 0.3742], ["C", 0.0, 0.3333, 0.3742], ["H", 0.1667, 0.6667, 0.3503], ["H", 0.3333, 0.0, 0.3503], ["H", 0.1667, 0.1667, 0.3503], ["H", 0.3333, 0.5, 0.3503], ["H", 0.5, 0.8333, 0.3503], ["H", 0.5, 0.3333, 0.3503], ["H", 0.6667, 0.6667, 0.3503], ["H", 0.8333, 0.0, 0.3503], ["H", 0.6667, 0.1667, 0.3503], ["H", 0.8333, 0.5, 0.3503], ["H", 0.0, 0.8333, 0.3503], ["H", 0.0, 0.3333, 0.3503], ["Si", 0.9987, 0.501, 0.0005], ["Si", 0.1658, 0.8341, 0.0002], ["Si", 0.0039, 0.0049, 0.9973], ["Si", 0.1699, 0.337, 0.9998], ["Si", 0.3364, 0.6706, 0.9986], ["Si", 0.3336, 0.167, 0.9986], ["Si", 0.501, 0.5004, 0.9985], ["Si", 0.664, 0.8306, 0.0002], ["Si", 0.4952, 0.9967, 0.9997], ["Si", 0.6716, 0.3341, 0.9978], ["Si", 0.837, 0.6698, 0.9983], ["Si", 0.8319, 0.1635, 0.0088], ["C", 0.1668, 0.6669, 0.0137], ["C", 0.3314, 0.0007, 0.0142], ["C", 0.1686, 0.17, 0.0134], ["C", 0.3349, 0.5021, 0.0135], ["C", 0.5012, 0.8342, 0.0146], ["C", 0.5027, 0.3326, 0.0124], ["C", 0.6688, 0.6666, 0.0133], ["C", 0.8338, 0.9975, 0.014], ["C", 0.6655, 0.1662, 0.0138], ["C", 0.8335, 0.5017, 0.0136], ["C", 0.0001, 0.8361, 0.0133], ["C", 0.0003, 0.3335, 0.014], ["Si", 0.1668, 0.6671, 0.056], ["Si", 0.3324, 0.9998, 0.0561], ["Si", 0.1677, 0.1671, 0.0558], ["Si", 0.3342, 0.5003, 0.0558], ["Si", 0.4995, 0.8327, 0.0563], ["Si", 0.5005, 0.3334, 0.0553], ["Si", 0.6668, 0.6661, 0.0558], ["Si", 0.8333, 0.9985, 0.0571], ["Si", 0.6655, 0.1665, 0.0571], ["Si", 0.8329, 0.5012, 0.0559], ["Si", 0.0, 0.8339, 0.0557], ["Si", 0.0007, 0.3339, 0.0574], ["C", 0.1667, 0.5, 0.0704], ["C", 0.3333, 0.8333, 0.0704], ["C", 0.1667, 1.0, 0.0704], ["C", 0.3333, 0.3333, 0.0704], ["C", 0.5, 0.6667, 0.0704], ["C", 0.5, 0.1667, 0.0704], ["C", 0.6667, 0.5, 0.0704], ["C", 0.8333, 0.8333, 0.0704], ["C", 0.6667, 1.0, 0.0704], ["C", 0.8333, 0.3333, 0.0704], ["C", 0.0, 0.6667, 0.0704], ["C", 0.0, 0.1667, 0.0704], ["Si", 0.1667, 0.5, 0.1128], ["Si", 0.3333, 0.8333, 0.1128], ["Si", 0.1667, 1.0, 0.1128], ["Si", 0.3333, 0.3333, 0.1128], ["Si", 0.5, 0.6667, 0.1128], ["Si", 0.5, 0.1667, 0.1128], ["Si", 0.6667, 0.5, 0.1128], ["Si", 0.8333, 0.8333, 0.1128], ["Si", 0.6667, 1.0, 0.1128], ["Si", 0.8333, 0.3333, 0.1128], ["Si", 0.0, 0.6667, 0.1128], ["Si", 0.0, 0.1667, 0.1128], ["C", 0.1667, 0.6667, 0.127], ["C", 0.3333, 0.0, 0.127], ["C", 0.1667, 0.1667, 0.127], ["C", 0.3333, 0.5, 0.127], ["C", 0.5, 0.8333, 0.127], ["C", 0.5, 0.3333, 0.127], ["C", 0.6667, 0.6667, 0.127], ["C", 0.8333, 0.0, 0.127], ["C", 0.6667, 0.1667, 0.127], ["C", 0.8333, 0.5, 0.127], ["C", 0.0, 0.8333, 0.127], ["C", 0.0, 0.3333, 0.127], ["Si", 0.1667, 0.6667, 0.1693], ["Si", 0.3333, 0.0, 0.1693], ["Si", 0.1667, 0.1667, 0.1693], ["Si", 0.3333, 0.5, 0.1693], ["Si", 0.5, 0.8333, 0.1693], ["Si", 0.5, 0.3333, 0.1693], ["Si", 0.6667, 0.6667, 0.1693], ["Si", 0.8333, 0.0, 0.1693], ["Si", 0.6667, 0.1667, 0.1693], ["Si", 0.8333, 0.5, 0.1693], ["Si", 0.0, 0.8333, 0.1693], ["Si", 0.0, 0.3333, 0.1693], ["C", 1.0, 0.5, 0.1832], ["C", 0.1667, 0.8333, 0.1832], ["C", 0.0, 0.0, 0.1832], ["C", 0.1667, 0.3333, 0.1832], ["C", 0.3333, 0.6667, 0.1832], ["C", 0.3333, 0.1667, 0.1832], ["C", 0.5, 0.5, 0.1832], ["C", 0.6667, 0.8333, 0.1832], ["C", 0.5, 1.0, 0.1832], ["C", 0.6667, 0.3333, 0.1832], ["C", 0.8333, 0.6667, 0.1832], ["C", 0.8333, 0.1667, 0.1832], ["Si", 1.0, 0.5, 0.2257], ["Si", 0.1667, 0.8333, 0.2257], ["Si", 0.0, 0.0, 0.2257], ["Si", 0.1667, 0.3333, 0.2257], ["Si", 0.3333, 0.6667, 0.2257], ["Si", 0.3333, 0.1667, 0.2257], ["Si", 0.5, 0.5, 0.2257], ["Si", 0.6667, 0.8333, 0.2257], ["Si", 0.5, 1.0, 0.2257], ["Si", 0.6667, 0.3333, 0.2257], ["Si", 0.8333, 0.6667, 0.2257], ["Si", 0.8333, 0.1667, 0.2257], ["C", 0.1667, 0.6667, 0.2398], ["C", 0.3333, 0.0, 0.2398], ["C", 0.1667, 0.1667, 0.2398], ["C", 0.3333, 0.5, 0.2398], ["C", 0.5, 0.8333, 0.2398], ["C", 0.5, 0.3333, 0.2398], ["C", 0.6667, 0.6667, 0.2398], ["C", 0.8333, 0.0, 0.2398], ["C", 0.6667, 0.1667, 0.2398], ["C", 0.8333, 0.5, 0.2398], ["C", 0.0, 0.8333, 0.2398], ["C", 0.0, 0.3333, 0.2398], ["H", 0.1667, 0.6667, 0.2638], ["H", 0.3333, 0.0, 0.2638], ["H", 0.1667, 0.1667, 0.2638], ["H", 0.3333, 0.5, 0.2638], ["H", 0.5, 0.8333, 0.2638], ["H", 0.5, 0.3333, 0.2638], ["H", 0.6667, 0.6667, 0.2638], ["H", 0.8333, 0.0, 0.2638], ["H", 0.6667, 0.1667, 0.2638], ["H", 0.8333, 0.5, 0.2638], ["H", 0.0, 0.8333, 0.2638], ["H", 0.0, 0.3333, 0.2638], ["O", 0.5171, 0.6531, 0.7599], ["Y", 0.984, 0.4517, 0.8635], ["Y", 0.4414, 0.6393, 0.8033], ["O", 0.6921, 0.3332, 0.9614], ["Zr", 0.2692, 0.5301, 0.9292], ["O", 0.6738, 0.8717, 0.6503], ["O", 0.9342, 0.3289, 0.71], ["O", 0.3688, 0.8049, 0.7938], ["N", 0.4724, 0.4999, 0.7092], ["Zr", 0.3204, 0.9927, 0.9319], ["N", 0.2813, 0.4116, 0.7861], ["O", 0.9932, 0.489, 0.9639], ["O", 0.6734, 0.3409, 0.6506], ["O", 0.7259, 0.4298, 0.7259], ["Zr", 0.1361, 0.7525, 0.8185], ["Zr", 0.1603, 0.1845, 0.9321], ["O", 0.6747, 0.657, 0.8988], ["Y", 0.5986, 0.6633, 0.673], ["O", 0.8911, 0.6115, 0.9008], ["O", 0.174, 0.835, 0.6524], ["O", 0.1771, 0.3226, 0.6515], ["Y", 0.9745, 0.8962, 0.7812], ["O", 0.0726, 0.492, 0.9114], ["Y", 0.3155, 0.8506, 0.7476], ["O", 0.8062, 0.6517, 0.7753], ["O", 0.8173, 0.169, 0.6518], ["O", 0.667, 0.8332, 0.9636], ["O", 0.415, 0.687, 0.901], ["O", 0.3999, 0.1907, 0.7063], ["Y", 0.8136, 0.0698, 0.8696], ["O", 0.1963, 0.6265, 0.8427], ["Zr", 0.4978, 0.0283, 0.8075], ["O", 0.0, 0.0012, 0.6539], ["O", 0.3592, 0.0926, 0.7716], ["O", 0.1895, 0.2949, 0.7123], ["O", 0.0046, 0.191, 0.9084], ["Y", 0.3703, 0.8266, 0.8702], ["N", 0.8862, 0.5588, 0.8357], ["O", 0.3127, 0.3834, 0.9115], ["N", 0.5435, 0.388, 0.7712], ["O", 0.7334, 0.9992, 0.9171], ["Y", 0.9681, 0.8019, 0.6846], ["Y", 0.9952, 0.1886, 0.6825], ["N", 0.4719, 0.0013, 0.9038], ["Y", 0.8331, 0.867, 0.9279], ["O", 0.4866, 0.4652, 0.6484], ["Y", 0.6558, 0.4856, 0.9327], ["Zr", 0.5261, 0.8707, 0.935], ["O", 0.9056, 0.9131, 0.8764], ["O", 0.7958, 0.0251, 0.7073], ["O", 0.6557, 0.1806, 0.7033], ["Zr", 0.5397, 0.2276, 0.7427], ["Zr", 0.0371, 0.6555, 0.9326], ["O", 0.4937, 0.0139, 0.6486], ["Y", 0.9833, 0.5382, 0.7461], ["Y", 0.4623, 0.4671, 0.874], ["N", 0.3456, 0.6829, 0.9608], ["Zr", 0.3373, 0.0102, 0.6803], ["N", 0.2197, 0.611, 0.7323], ["Y", 0.5691, 0.1876, 0.8712], ["Y", 0.0436, 0.2556, 0.7983], ["O", 0.1317, 0.1039, 0.8039], ["Zr", 0.8128, 0.3925, 0.685], ["Zr", 0.3484, 0.3279, 0.682], ["O", 0.0997, 0.7638, 0.7731], ["O", 0.1595, 0.8307, 0.9632], ["O", 0.9265, 0.3368, 0.7704], ["N", 0.3719, 0.6632, 0.6545], ["O", 0.2182, 0.0735, 0.9037], ["O", 0.1964, 0.7952, 0.9071], ["N", 0.2892, 0.9451, 0.8372], ["N", 0.0024, 0.0196, 0.9597], ["Zr", 0.3097, 0.4835, 0.7402], ["O", 0.505, 0.5008, 0.9624], ["O", 0.1631, 0.3466, 0.9628], ["Zr", 0.8221, 0.6942, 0.863], ["O", 0.9954, 0.4881, 0.652], ["O", 0.5603, 0.358, 0.8934], ["O", 0.3318, 0.2732, 0.8446], ["O", 0.7709, 0.7335, 0.7104], ["Zr", 0.7021, 0.4848, 0.8086], ["Zr", 0.6503, 0.5783, 0.7414], ["N", 0.4866, 0.9974, 0.9623], ["O", 0.9913, 0.8363, 0.8277], ["O", 0.3283, 0.1586, 0.6501], ["O", 0.4317, 0.9048, 0.7022], ["N", 0.6268, 0.5937, 0.8339], ["O", 0.7918, 0.2651, 0.8881], ["O", 0.8086, 0.665, 0.6512], ["O", 0.3218, 0.1598, 0.9616], ["O", 0.5609, 0.2518, 0.8214], ["Y", 0.8731, 0.2619, 0.9316], ["O", 0.9726, 0.2571, 0.8429], ["Zr", 0.6341, 0.0054, 0.6804], ["Zr", 0.3572, 0.2542, 0.7991], ["Zr", 0.8032, 0.1502, 0.7452], ["N", 0.5943, 0.9945, 0.843], ["O", 0.8474, 0.6712, 0.9606], ["O", 0.9674, 0.6041, 0.7001], ["Y", 0.1515, 0.0419, 0.8541], ["Y", 0.195, 0.6453, 0.6812], ["N", 0.6057, 0.0906, 0.7636], ["O", 0.18, 0.8989, 0.7103], ["O", 0.895, 0.0551, 0.7698]]}, "definitions": "The barrier for holes is the channel's valence edge less the insulator's, and that for electrons is the insulator's conduction edge less the channel's. By our own rule, the glass's valence edge passes over one filled level for every 20 anions, which in oxides usually puts it 0.2 to 0.7 eV under the highest, and with nitrogen can put it further. Its conduction edge passes over up to as many empty levels that are spread over fewer than ten atoms.", "run_times": ["r²SCAN and HSE06 on the channel's crystal (8 atoms): 8 s on 16 vCPUs (Intel Xeon).", "melt, quench and vibrations of the glass with PET-MAD, 6 runs (99 atoms): 1,512 to 1,624 s each on 4 vCPUs (AMD EPYC).", "r²SCAN relaxation of the glass in the DFT code, 6 runs (99 atoms): 198 to 818 s each on 16 vCPUs (AMD EPYC, Intel Xeon).", "levels of the glass in the DFT code, once with HSE06 and twice with dielectric-dependent PBE0, 6 runs (99 atoms): 198 to 499 s each on 16 vCPUs (AMD EPYC, Intel Xeon).", "melt and quench of the insulator on the channel with PET-MAD, 10 runs (272 atoms): 671 to 1,394 s each on 16 vCPUs (AMD EPYC, Intel Xeon).", "r²SCAN relaxation of the stack in the DFT code, 10 runs (368 atoms): 184 to 492 s each on 16 vCPUs (AMD EPYC, Intel Xeon)."]}